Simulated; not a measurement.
{"formula": "InAlTe3", "space_group": "Cc", "property": "point defect", "of": {"defect": "In on Al's site"}, "method": {"name": "r²SCAN+rVV10 supercell at one k-point, searched from several starting structures in PBEsol, corrected for its size, and set against HSE06's band edges", "program": "VASP 6.6.1, with our DFT code for the band edges and the permittivity, and pydefect 0.10.1 for the correction"}, "notes": ["Charges from +2 to −2 were calculated, in a supercell of 50 atoms whose images lie 11.8 Å apart. There, at one mean-value k-point, away from Γ, VASP relaxed 16 defect structures with PBEsol, and then, with r²SCAN+rVV10, the best at each charge that the defect held. A relaxation stops, often at its first step in the second functional, once it is predicted to gain under 4 meV more in the first or 8 meV in the second, and that gain is counted. One that runs out of steps may have up to 50 meV left. The size correction (after Kumagai and Oba) uses a static permittivity of 10.4 to 13.3 by axis.", "The remaining notes are on the crystal's structure and ground state.", "The gap in r²SCAN+rVV10 is typically 20 to 30% too narrow, by our tests.", "With spin–orbit coupling a gap in r²SCAN+rVV10 is usually too narrow, so it needn't be nearer the real one than the gap without."], "caution": "Some of these results are doubtful; see the notes after them.", "structure": {"cell": {"a": 7.405, "b": 13.027, "c": 7.349, "beta": 106.73}, "sites": [["In", "4a", 0, 0.2481, 0], ["Al", "4a", 0.0296, 0.4167, 0.5079], ["Te", "4a", 0.3629, 0.0712, 0.6335], ["Te", "4a", 0.3873, 0.4259, 0.6466], ["Te", "4a", 0.4001, 0.2603, 0.0996]], "relaxed_in": "r²SCAN+rVV10", "starting_structure": "a calculated one, made by putting other elements into a structure from the Materials Project or the Crystallography Open Database and relaxing it with the learned potential PET-OMat"}, "values": {"host_band_gap_eV": 1.6, "stable_charges": [0], "transition_levels": [], "formation_energy_with_fermi_level_at_valence_band_top_eV": {"0": 0.04, "-2": 4.04}, "formation_energy_with_fermi_level_in_mid_gap_eV": 0.04, "growth_for_these_energies": {"favours_the_defect": "most", "chemical_potentials_from_elements_at_0_K_eV": {"In": -0.53, "Al": -0.81}, "in_equilibrium_with": ["solid In₂Te₃ from our own calculations"]}, "opposite_growth": {"chemical_potentials_from_elements_at_0_K_eV": {"In": -1.06, "Al": -1.31}, "in_equilibrium_with": ["solid Al₂Te₃ from the Materials Project"], "adds_to_formation_energy_eV": 0.01}}, "ground_state": {"method": "r²SCAN+rVV10", "program": "our DFT code", "energy_above_hull_meV_per_atom": 0, "magnetic_order": "none"}, "notes_on_the_results": {"notes": ["Aligned by the mean electrostatic potential, HSE06's valence-band top lies 0.24 eV below r²SCAN+rVV10's, and its conduction-band bottom 0.17 eV above r²SCAN+rVV10's, whose gap is 1.20 eV with the supercell's settings. These values leave out spin–orbit coupling, which narrows the ground state's gap by 0.14 eV. Unless it is said below, a deep level stays put while those edges move, so its depth changes by that edge's shift.", "The defect is neutral at every Fermi level, with no level in the gap. No negative state was found to be stable in the gap (though the crossing (0/−2) lies only 0.39 eV inside the conduction band).", "At a charge of 0, it has 4 Te at 2.72 to 2.84 Å, where Al had 4 Te at 2.55 to 2.68 Å.", "At a charge of −2, where it isn't stable, the last carriers may be the band's own, which only so small a cell holds near the defect. An electron that might trap itself beside it wasn't sought. Only the nearest neighbours are listed, so longer bonds may be left out."], "on_the_method": {"known_error": "This sort of defect wasn't checked systematically, but donors' levels deeper than 0.1 eV were 0.4 eV from measured ones on average, and anion vacancies' 0.6 eV; formation energies were 0.5 eV off for Schottky and Frenkel pairs, nearly all in halides, and a like calculation of neutral oxygen vacancies was 0.8 eV off."}}, "run_times": {"this_property": ["Our DFT code, r²SCAN single point, 2 runs (10 atoms): 8 s (3×3×3 k-mesh) and 29 s (5×5×5 k-mesh) on 4 vCPUs (Intel Xeon 6975P-C).", "Our DFT code, r²SCAN single point with band energies, 2 runs (10 atoms, 3×3×3 k-mesh): 10 s (bands at 26 k-points) and 93 s (bands at 79 k-points) on 4 vCPUs (AMD EPYC).", "Our DFT code, r²SCAN single point with band energies (10 atoms, 3×3×3 k-mesh, bands at 17 k-points): 6 s on 16 vCPUs (Intel Xeon).", "Our DFT code, HSE06 single point with band energies (10 atoms, 45 k-points, bands at 4 k-points): 2.6 min on 16 vCPUs (AMD EPYC).", "Our DFT code, r²SCAN single point with band energies (10 atoms, 4×4×4 k-mesh, bands at 4 k-points): 19 s on 4 vCPUs (AMD EPYC).", "Our DFT code, r²SCAN DFPT Γ-point phonons, permittivity and Born charges with their ground state (10 atoms, 45 k-points, 5×5×5 k-mesh for the density and further k-points of its own for the field's response): 2.6 min on 16 vCPUs (AMD EPYC).", "pydefect, finite-size charge corrections, 14 runs: 2 to 3 s each on 4 vCPUs (AMD EPYC), summing to 41 s.", "Its runs, timed or not, include those on the perfect crystal, and any on an element, but not those behind its hull of competing phases."]}}